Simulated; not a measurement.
{"formula": "C14H28CuN2O12S2", "space_group": "P-1", "property": "relaxed structure and formation energy", "method": {"name": "r²SCAN+rVV10", "program": "dft", "known_error": "On molecular and organic crystals with hydrogen in our tests, none with a Hubbard U, it put 14 formation energies 0.1 eV per atom below their measured enthalpies, and made volumes 5% too small, on average. Its competing phases and elements may have used any of our builds. Put on one zero, their energies agreed within 0.13 meV per atom in nine of ten, but about one magnetic run in fifty ended in another state."}, "notes": ["The hull is built from a list of measured and predicted phases of these elements, in the same method. Most of those were relaxed by a learned potential and then loosely by DFT, which in a few left the potential's cell as it was.", "In our tests the cohesive energies of 22 transition metals missed by 0.4 eV per atom on average, and a compound carries its elements' errors in proportion.", "The formation energy leaves out zero-point energy, which matters with so much hydrogen, and in our tests those of compounds rich in N–H bonds lay 0.06 to 0.19 eV per atom below their measured enthalpies.", "The cohesive energy is relative to free atoms, and not to free molecules.", "An organic compound can lie far above the hull and still keep, since its bonds change only over high barriers.", "The groups are judged by their atoms' distances, and leave out bonds to metals.", "A label such as H1 counts that element's sites, in the structure's order.", "The formation energy is relative to N₂ molecules, H₂ molecules, fcc Cu, graphite, O₂ molecules and orthorhombic S₈.", "Our list of phases has no other structure of this formula, so none was compared.", "r²SCAN binds monovalent Cu in oxides too weakly against divalent Cu and the metal, by about 0.1 eV for each Cu atom in our test against measurement. So it makes Cu₂O unstable against CuO and Cu, though the real one is stable.", "Without a U, the gap in r²SCAN+rVV10 of a compound with moments on an open d shell can be several times too narrow.", "r²SCAN+rVV10 can choose the wrong magnetic order, or give one to a crystal that really has none."], "caution": "Some of these results are doubtful; see the notes after them.", "values": {"formation_energy_eV_per_atom": -0.572, "energy_above_hull_meV_per_atom": 133, "cohesive_energy_eV_per_atom": 4.43, "band_gap_eV": 1.82, "gap_is_direct": true, "least_direct_gap_eV": 1.82, "density_g_per_cm3": 1.69, "volume_Å3_per_atom": 9.05, "magnetic_order": "ferromagnetic", "kind_of_order_is_decided_in_this_method": false, "net_moment_μB_per_formula_unit": 1.0, "covalent_groups_of_non_metals_per_formula_unit": {"C7H10N": 2, "H2O": 4, "SO4": 2}, "dimensions_of_bonding": 0, "is_polar": false, "nearest_neighbours_Å": {"H–O": 0.98, "N–H": 1.03, "H–C": 1.08, "C–C": 1.39, "O–S": 1.47, "Cu–O": 1.95}, "neighbours": {"N": "3 H (1 at 1.03 and 2 at 1.04 Å) and 1 C at 1.49 Å", "H1, H2, H4, H6, H12, H13 and H14": "1 C at 1.08 to 1.09 Å", "H3": "1 N at 1.04 Å, facing 1 O at 1.72 Å (N–H···O 176°)", "H5, H7, H8 and H10": "1 O at 0.98 to 0.99 Å, facing 1 O at 1.66 to 1.73 Å (O–H···O 172 to 178°)", "H9 and H11": "1 N at 1.03 to 1.04 Å, facing 1 O at 1.76 to 1.79 Å (N–H···O 161 to 169°)", "Cu": "6 O (2 at 1.95, 2 at 1.97 and 2 at 2.46 Å) [CuO₆ octahedron, uneven bonds, angles 85 to 95°]", "C1, C2, C3, C6 and C7": "1 H at 1.08 to 1.09 Å and 2 C at 1.39 to 1.40 Å (C–C–C 120°)", "C4": "3 C (1 at 1.39, 1 at 1.40 and 1 at 1.50 Å)", "C5": "2 H at 1.09 Å (109° apart), 1 N at 1.49 Å and 1 C at 1.50 Å (N–C–C 112°)", "O1": "1 S at 1.48 Å and 1 Cu at 2.46 Å (S–O–Cu 135°)", "O2, O5 and O6": "1 S at 1.47 to 1.51 Å", "O3 and O4": "2 H at 0.98 to 0.99 Å (106 to 107° apart) and 1 Cu at 1.95 to 1.97 Å", "S": "4 O (1 at 1.47, 2 at 1.48 and 1 at 1.51 Å)"}, "lowest_mixture_of_other_formulas": [{"formula": "H2O", "space_group": "R-3", "share_of_atoms": 0.475, "formation_energy_eV_per_atom": -1.067, "structure_is_from": "the Materials Project"}, {"formula": "C", "share_of_atoms": 0.226}, {"formula": "(NH4)2CO3·H2O", "space_group": "Pnma", "share_of_atoms": 0.192, "formation_energy_eV_per_atom": -0.855, "structure_is_from": "OQMD"}, {"formula": "(NH4)2S5", "space_group": "P2_1/c", "share_of_atoms": 0.042, "formation_energy_eV_per_atom": -0.3, "structure_is_from": "the Materials Project"}, {"formula": "CuS", "space_group": "R-3m", "share_of_atoms": 0.034, "formation_energy_eV_per_atom": -0.291, "structure_is_from": "our own calculations"}, {"formula": "(NH4)2S", "space_group": "Fm-3m", "share_of_atoms": 0.031, "formation_energy_eV_per_atom": -0.377, "structure_is_from": "OQMD"}], "energy_above_that_mixture_meV_per_atom": 133}, "structure": {"cell": {"a": 6.485, "b": 8.125, "c": 11.021, "alpha": 79.02, "beta": 76.04, "gamma": 72.86}, "sites": [["N", "2i", 0.3257, 0.5855, 0.81], ["H", "2i", 0.002, 0.5728, 0.5827], ["H", "2i", 0.0828, 0.2134, 0.6048], ["H", "2i", 0.1707, 0.6701, 0.8314], ["H", "2i", 0.1564, 0.9826, 0.2974], ["H", "2i", 0.1586, 0.6801, 0.0918], ["H", "2i", 0.2445, 0.4203, 0.7161], ["H", "2i", 0.3014, 0.1387, 0.9021], ["H", "2i", 0.3511, 0.7747, 0.054], ["H", "2i", 0.3425, 0.4859, 0.8837], ["H", "2i", 0.3792, 0.9584, 0.8492], ["H", "2i", 0.4412, 0.6543, 0.8012], ["H", "2i", 0.4282, 0.2536, 0.4329], ["H", "2i", 0.4804, 0.9652, 0.385], ["H", "2i", 0.5219, 0.4314, 0.6716], ["Cu", "1a", 0, 0, 0], ["C", "2i", 0.0599, 0.778, 0.4335], ["C", "2i", 0.1078, 0.6578, 0.5378], ["C", "2i", 0.194, 0.8887, 0.3782], ["C", "2i", 0.2931, 0.6444, 0.5857], ["C", "2i", 0.3513, 0.5079, 0.6932], ["C", "2i", 0.3761, 0.8787, 0.4279], ["C", "2i", 0.4266, 0.7565, 0.5304], ["O", "2i", 0.0801, 0.1867, 0.1246], ["O", "2i", 0.14, 0.468, 0.122], ["O", "2i", 0.1897, 0.7941, 0.0773], ["O", "2i", 0.2481, 0.0554, 0.8711], ["O", "2i", 0.3768, 0.2742, 0.9718], ["O", "2i", 0.4013, 0.2062, 0.1922], ["S", "2i", 0.2459, 0.2854, 0.105]], "relaxed_in": "r²SCAN+rVV10", "before_relaxation": {"source": "a measured one from the Crystallography Open Database", "space_group": "P-1", "cell": {"a": 6.549, "b": 8.091, "c": 11.354, "alpha": 78.79, "beta": 79.7, "gamma": 73.76}, "sites": [["N", "2i", 0.2983, 0.5939, 0.8086], ["H", "2i", 0.0021, 0.6008, 0.5761], ["H", "2i", 0.0672, 0.2064, 0.5994], ["H", "2i", 0.1617, 0.653, 0.822], ["H", "2i", 0.1691, 0.9587, 0.3086], ["H", "2i", 0.17, 0.695, 0.079], ["H", "2i", 0.2419, 0.4336, 0.7096], ["H", "2i", 0.276, 0.137, 0.901], ["H", "2i", 0.328, 0.777, 0.046], ["H", "2i", 0.3299, 0.511, 0.8715], ["H", "2i", 0.336, 0.978, 0.862], ["H", "2i", 0.3826, 0.6661, 0.7989], ["H", "2i", 0.4556, 0.2614, 0.4329], ["H", "2i", 0.4713, 0.9341, 0.3943], ["H", "2i", 0.4806, 0.4468, 0.685], ["Cu", "1a", 0, 0, 0], ["C", "2i", 0.0565, 0.7824, 0.4341], ["C", "2i", 0.0988, 0.6661, 0.5388], ["C", "2i", 0.1966, 0.8814, 0.3795], ["C", "2i", 0.283, 0.6464, 0.588], ["C", "2i", 0.3325, 0.5135, 0.6981], ["C", "2i", 0.3775, 0.8655, 0.4301], ["C", "2i", 0.421, 0.7487, 0.5336], ["O", "2i", 0.1028, 0.1794, 0.1225], ["O", "2i", 0.1636, 0.4565, 0.1283], ["O", "2i", 0.1995, 0.7871, 0.0636], ["O", "2i", 0.2272, 0.0658, 0.8758], ["O", "2i", 0.3703, 0.2823, 0.9758], ["O", "2i", 0.4314, 0.1942, 0.1837], ["S", "2i", 0.2644, 0.2792, 0.1042]]}}, "measured": ["Measured at an unlisted temperature: a = 6.549 Å, b = 8.091 Å, c = 11.354 Å, α = 78.79°, β = 79.70° and γ = 73.76° (Rademeyer, Acta Crystallographica E, 2004; COD 2203910). The relaxed volume is 4.9% smaller. In the measured cell, the relaxed fractional coordinates put every atom but H within 0.21 Å of its measured place, and every H within 0.38 Å. A measured place of H is often rough, above all where it was found with X-rays, which hardly see H and put it too near the atom that it is bonded to."], "notes_on_the_results": {"notes": ["DFT reaches this structure both by itself and after a learned potential has taken the relaxation's first steps. No distortion of lower symmetry was looked for, except any that an order of spins or orbitals brings, so the crystal may be unstable against one.", "The lowest orders that were compared lie within 1 meV per magnetic atom of each other, so in this method the crystal would order only below about 10 K, if at all, unless other pairs of spins couple more strongly.", "Through its 6 O, Cu shares corners with 2 S. Through its 4 O, S shares a corner with 1 Cu. That count leaves out N and C.", "The strongest bonds, judged by their lengths, form separate CuH₈S₂O₁₂ and C₇H₁₀N groups, and the shortest contact between those is H–O at 1.66 Å. That joins two of one kind of part, and not parts of different kinds. Between atoms other than H it is O–O at 2.64 Å.", "The CuS in the mixture lies 8 meV per atom below a measured form, which is in space group P6_3/mmc (COD 9009723).", "The magnetic order is undecided, since the lowest states are too close to rank with confidence.", "The band gap is direct, at the zone-boundary point k = (0.5, 0.5, 0.5). Both edges of the gap belong to the minority spin. Here k is in the reciprocal axes of the conventional cell."]}, "run_times": {"relaxation_and_ground_state": ["The learned potential PET-MAD, first guess at the structure, which DFT may not use (59 atoms): 31 s on 4 vCPUs (Intel Xeon).", "r²SCAN+rVV10 single point, 18 runs: from 8 s (59 atoms, 12 k-points, light settings) to 17 s (118 atoms, 9 k-points, spin-polarised, light settings) on 16 vCPUs (AMD EPYC), summing to 3.5 min.", "r²SCAN+rVV10 relaxation, 4 runs (spin-polarised): from 28 s (59 atoms, 12 k-points, 10 steps) to 57 s (118 atoms, 45 k-points, 2 steps) on 16 vCPUs (AMD EPYC), summing to 3.2 min.", "r²SCAN+rVV10 single point with band energies, 2 runs (59 atoms, 90 k-points, spin-polarised): 61 s (bands at 49 k-points) and 64 s (bands at 83 k-points) on 16 vCPUs (AMD EPYC).", "Together these used 2.4 vCPU-hours."]}}